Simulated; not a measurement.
{"formula": "CoPd", "space_group": "Cmmm", "property": "orbital make-up of the electronic states", "method": {"name": "r²SCAN, with Löwdin's projections of the states", "program": "our DFT code", "known_error": "In our tests on 61 crystals, our DFT code and VASP agreed within 0.05 eV on a centre and 1 point on a share nine times in ten, but another choice of orbitals often changes a share by 10 to 60% of itself, and typically moves a centre by 0.1 eV, or by 0.3 for an early metal's d and 0.7 for a metal's p."}, "notes": ["Our DFT code projects the states on free atoms' orbitals, made orthogonal by Löwdin's method, and our own script averages over energy, so counts and shares are approximate.", "A shell's centre is the mean energy of the middle 80% of its filled states, over all its element's atoms, and its marks are the means around their 10% and 90% points. Its count includes its share of the bonds, so a formally empty shell has one too.", "Energies are from the Fermi level, and states are counted down to −12 eV. A shell may have gaps between its marks, so its centre is a mean and needn't be a level. Weight in a distant band can pull a mark far out, and the centre too.", "Densities of states are of both spins, and are converged to about 5%, except beside narrow peaks and in dips. Those at the Fermi level are averaged over about 0.1 eV, so beside a steep edge they take in its tail.", "The rest of the states lies in shells that aren't named, such as most elements' outer s, or in no orbital, as between the atoms. Most metals' empty p shells aren't projected on, so their neighbours' counts and shares take in part of that weight.", "The remaining notes are on the crystal's structure and ground state.", "r²SCAN puts the magnetic metals Cr, Fe and Co too low in energy beside many of their compounds, so one that has been made can seem unstable, most of all where that element is among its competing phases.", "r²SCAN can give a metal moments that are too large, or that the real one lacks, and can choose the wrong order."], "values": {"filled_shells": {"Co 3d": {"electrons_per_atom": 7.6, "centre_eV": -2.8, "lower_mark_eV": -5.0, "upper_mark_eV": -0.8}, "Pd 4d": {"electrons_per_atom": 9.3, "centre_eV": -3.39, "lower_mark_eV": -5.4, "upper_mark_eV": -1.4}}, "states_at_the_fermi_level_per_eV_per_atom": 0.93, "mean_states_per_eV_per_atom_in_ranges_from_the_fermi_level": {"−1.5 to 0 eV": 0.96, "−0.3 to 0 eV": 0.81, "0 to 0.3 eV": 0.91, "0 to 1.5 eV": 0.92}, "shares_at_the_fermi_level_percent": {"Co 3d": 62, "Pd 4d": 24, "the rest": 14}, "states_at_the_fermi_level_per_eV_per_atom_of_its_element": {"Co 3d": 1.16, "Pd 4d": 0.44}}, "structure": {"cell": {"a": 5.716, "b": 6.863, "c": 2.693}, "sites": [["Co", "4g", 0.1984, 0, 0], ["Pd", "4j", 0, 0.2922, 0.5]], "relaxed_in": "r²SCAN", "starting_structure": "a calculated one from the Alexandria database"}, "ground_state": {"method": "r²SCAN", "program": "our DFT code", "energy_above_hull_meV_per_atom": 75, "magnetic_order": "ferromagnetic"}, "notes_on_the_results": {"notes": ["Within 1.5 eV of the Fermi level the density of states, per eV and atom and averaged over about 0.1 eV, is highest (2.49) at the lower end of that range. Within 1.5 eV of the Fermi level it is lowest (0.44) at the upper end of that range."]}, "run_times": {"this_property": ["Our DFT code, r²SCAN single point with density of states (4 atoms, 832 k-points, 5,400-point k-mesh for the density of states, spin-polarised): 27 s on 16 vCPUs (AMD EPYC)."]}}